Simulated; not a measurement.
{"formula": "Sc5NbRu6", "space_group": "Immm", "property": "orbital make-up of the electronic states", "method": {"name": "r²SCAN, with Löwdin's projections of the states", "program": "our DFT code", "known_error": "In our tests on 61 crystals, our DFT code and VASP agreed within 0.05 eV on a centre and 1 point on a share nine times in ten, but another choice of orbitals often changes a share by 10 to 60% of itself, and typically moves a centre by 0.1 eV, or by 0.3 for an early metal's d and 0.7 for a metal's p."}, "notes": ["Our DFT code projects the states on free atoms' orbitals, made orthogonal by Löwdin's method, and our own script averages over energy, so counts and shares are approximate.", "A shell's centre is the mean energy of the middle 80% of its filled states, over all its element's atoms, and its marks are the means around their 10% and 90% points. Its count includes its share of the bonds, so a formally empty shell has one too.", "Energies are from the Fermi level, and states are counted down to −12 eV, or −17 for Sc 3d and Nb 4d. A shell may have gaps between its marks, so its centre is a mean and needn't be a level. Weight in a distant band can pull a mark far out, and the centre too.", "Densities of states are of both spins, and are converged to about 5%, except beside narrow peaks and in dips. Those at the Fermi level are averaged over about 0.1 eV, so beside a steep edge they take in its tail.", "The rest of the states lies in shells that aren't named, such as most elements' outer s, or in no orbital, as between the atoms. Most metals' empty p shells aren't projected on, so their neighbours' counts and shares take in part of that weight.", "The d shell of Sc is wide enough to take in part of the neighbours' states, so its weight in the filled states and at the Fermi level can be too high."], "values": {"filled_shells": {"Sc 3d": {"electrons_per_atom": 1.8, "centre_eV": -1.88, "lower_mark_eV": -3.5, "upper_mark_eV": -0.4}, "Nb 4d": {"electrons_per_atom": 4.0, "centre_eV": -2.72, "lower_mark_eV": -3.8, "upper_mark_eV": -0.7}, "Ru 4d": {"electrons_per_atom": 7.5, "centre_eV": -1.89, "lower_mark_eV": -3.4, "upper_mark_eV": -0.6}}, "states_at_the_fermi_level_per_eV_per_atom": 0.56, "mean_states_per_eV_per_atom_in_ranges_from_the_fermi_level": {"−1.5 to 0 eV": 1.34, "−0.3 to 0 eV": 0.71, "0 to 0.3 eV": 0.47, "0 to 1.5 eV": 0.29}, "shares_at_the_fermi_level_percent": {"Ru 4d": 36, "Sc 3d": 30, "Nb 4d": 8, "the rest": 26}, "states_at_the_fermi_level_per_eV_per_atom_of_its_element": {"Sc 3d": 0.41, "Nb 4d": 0.57, "Ru 4d": 0.4}}, "structure": {"cell": {"a": 4.507, "b": 6.381, "c": 13.482}, "sites": [["Sc", "2a", 0, 0, 0], ["Sc", "4i", 0, 0, 0.3313], ["Sc", "4j", 0.5, 0, 0.166], ["Nb", "2d", 0.5, 0, 0.5], ["Ru", "4h", 0, 0.2398, 0.5], ["Ru", "8l", 0, 0.2555, 0.1623]], "relaxed_in": "r²SCAN", "starting_structure": "a calculated one from the Alexandria database"}, "ground_state": {"method": "r²SCAN", "program": "our DFT code", "energy_above_hull_meV_per_atom": 0, "magnetic_order": "none"}, "notes_on_the_results": {"notes": ["Within 1.5 eV of the Fermi level the density of states, per eV and atom and averaged over about 0.1 eV, is highest (1.93) at −1.05 eV. Within 1.5 eV of the Fermi level it is lowest (0.12) at +1.15 eV."]}, "run_times": {"this_property": ["Our DFT code, r²SCAN single point with density of states (12 atoms, 8×8×8 k-mesh, 15×15×15 k-mesh for the density of states): 87 s on 16 vCPUs (AMD EPYC)."]}}